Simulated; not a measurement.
{"formula": "K2MgGeSe4", "space_group": "I-42m", "property": "refractive index and optical absorption", "method": {"name": "r²SCAN+rVV10 by independent particles, moved to HSE06's gap, without excitons, local fields, phonons or spin–orbit coupling", "program": "dft", "known_error": "In our tests on 54 crystals with direct gaps over 1.2 eV, it missed the refractive index measured below the gap by 3% on average, while Abbe numbers were about a quarter too high, and absorption near the edge was often only half the measured."}, "notes": ["The onsets share the error of HSE06's gap. In our tests on 150 semiconductors to which it gave 1 to 4 eV, HSE06 missed the measured gap by 0.3 eV on average, and was up to about 1 eV too narrow in ionic ones.", "Coordinates of k are in the reciprocal axes of the conventional cell.", "The remaining notes are on the crystal's structure and ground state.", "The gap in r²SCAN+rVV10 is typically 20 to 30% too narrow, by our tests."], "caution": "Some of these results are doubtful; see the notes after them.", "structure": {"cell": {"a": 7.973, "c": 6.638}, "sites": [["K", "4c", 0, 0.5, 0], ["Mg", "2a", 0, 0, 0], ["Ge", "2b", 0, 0, 0.5], ["Se", "8i", 0.1645, 0.1645, 0.2753]], "relaxed_in": "r²SCAN+rVV10", "starting_structure": "a calculated one, made by putting other elements into a structure from the Materials Project or the Crystallography Open Database and relaxing it with the learned potential PET-OMat"}, "values": {"refractive_index_at_long_wavelengths": 2.23, "electronic_permittivity": 4.98, "refractive_index_at_589_nm": 2.35, "refractive_index_at_589_nm_by_polarisation": {"across c": 2.3, "along c": 2.45}, "birefringence_at_long_wavelengths": 0.134, "birefringence_at_589_nm": 0.157, "abbe_number": 14, "onset_of_direct_absorption_at_1_per_μm_eV": 3.51, "onset_above_band_gap_eV": 0.61, "onset_of_direct_absorption_at_10_per_μm_eV": 3.67, "direct_absorption_at_589_nm_per_μm": 0, "efficiency_of_an_ideal_solar_cell_0.5_μm_thick_by_direct_absorption_percent": 1.3}, "ground_state": {"method": "r²SCAN+rVV10", "program": "dft", "energy_above_hull_meV_per_atom": 0, "magnetic_order": "none"}, "notes_on_the_results": {"notes": ["Every transition is moved up by 0.62 eV, which makes the least direct gap 2.97 eV, as in HSE06. The band gap in HSE06 is 2.91 eV, and without phonons nothing is absorbed between the two.", "The transition across r²SCAN+rVV10's least direct gap, at the zone-boundary point k = (1, 0, 0), is forbidden or nearly so: its Kane energy 2|p|²/m is under 0.01 eV. The first transition at that point whose mean Kane energy is 1 eV or more lies 2.26 eV higher.", "Direct absorption that is under 1 per μm, but can still matter in a thick piece, begins at the least direct gap of 2.97 eV.", "The polarisations' onsets lie close together: their spread, from where one reaches 1 per μm to where all do, is 0.06 eV.", "Up to 10 eV, the mean ε₂, smoothed by 0.1 eV, has peaks of 4.9 at 4.3 eV and 9.8 at 6.3 eV.", "Sunlight (AM1.5G) offers 2.4 mA/cm² above the band gap of 2.91 eV, of which a film 500 nm thick on a mirror, with no reflection at its front, absorbs 0.5 by direct transitions. With only the radiative loss of a perfect absorber with that gap, a film's efficiency would be 1.3%.", "Spin–orbit coupling, which is left out, narrows the band gap by 0.10 eV, and may move the onsets by as much."]}, "run_times": {"this_property": ["HSE06 single point with band energies (8 atoms, 45 k-points, bands at 5 k-points): 25 s on 16 vCPUs (AMD EPYC).", "r²SCAN+rVV10 single point with independent-particle optics (8 atoms, 5×5×5 k-mesh, 92 bands, k·p interpolation between the k-points): 76 s on 4 vCPUs (Intel Xeon).", "r²SCAN+rVV10 single point with independent-particle optics (8 atoms, 5×5×5 k-mesh, 1 k-point for the optics, 15 empty bands): 26 s on 4 vCPUs (Intel Xeon).", "Together these used 13 vCPU-minutes."]}}